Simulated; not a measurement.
{"title": "The residual resistivity of Ta2N (anti-CdI2 type) with S on sites of N, 3.0 for each 100 of all its sites, which is 9% of its N sites", "composition, at.%": {"Ta": 66.7, "N": 30.3, "S": 3.0}, "the perfect crystal": "Ta2N (anti-CdI2 type), P-3m1 (164)", "series": ["The residual resistivity of Ta2N (anti-CdI2 type) with S on sites of N", "The residual resistivity of Ta2N (anti-CdI2 type) with defects, about 3 for each 100 of all the crystal's sites", "The residual resistivity of nitrides with S on sites of N, about 3 for each 100 of all the crystal's sites"], "method": "The Kubo–Greenwood formula, summed by our own script on the levels and velocities of plane-wave PAW DFT in VASP 6.6.1, in r²SCAN, PBEsol and LDA, all on structures that PBEsol relaxed at 520 eV on 2×2×2 k-points. Each method has one self-consistent run on each cell, on 8 other inequivalent k-points, at 400 eV, with a Gaussian smearing of 0.1 eV and the PBE PAW datasets N, S and Ta. The runs have no spin, and no moments were tried. A periodic cell conducts perfectly by itself, so each one's conductivity, as a mean over directions, was summed with an added scattering rate η of 0.1 to 0.5 eV (a Lorentzian's half width), and fitted to 1/(ρ + aη) + cη. The result is the cells' mean ρ, and the extrapolation is our own. The atoms are at rest, so it leaves out phonons, as well as grain boundaries, surfaces, spin–orbit coupling and localisation beyond the cell.", "structures found by": "Three supercells of different shapes each had 132 Ta and 66 N sites. In each, 6 random N atoms were replaced by S. Each cell was shaken and relaxed on the learned potential PET-MAD, and PBEsol then relaxed its atoms and its cell. The disorder is frozen in, and wasn't annealed. We didn't calculate whether the crystal would hold so much, or would hold it in this form, so a real film may instead have other defects, clusters or a second phase.", "our tests": "We compared about 680 of our results with about 3 defects for each 100 sites, in PBEsol, with the dilute limit by another method and program, which they needn't match exactly. In hosts with ample carriers, about 530 defects with no spin gave a median of 0.99 times that limit, with four fifths between 0.78 and 1.22 times, and all between 0.3 and 2.5. Another 70 weak scatterers, whose limit is under 5 µΩ·cm, gave 0.8 to 2.3 times, and 34 that were run with spin 0.2 to 1.9. In semimetals and other hosts with few carriers, 46 gave 0.1 to 3.3 times. That leaves out the cases that we call unresolved and ten whose guests lay in another place, and no larger amount was compared. The functionals share these errors, so their spread is no bound on them.", "lab check": "This method narrowly passed its lab check on crystals. r²SCAN (or PBEsol, for three with moments) was off by a factor of 1.32 on average, where our limit for passing is 1.35, against the measured residual resistivities of 21 crystals with 2 to 26% of vacancies or solutes. It gave 0.6 to 1.3 times the measured value, but 3.5 times for one nitride whose perfect crystal is unstable. It put in the right order all ten pairs that differ only in amount, and whose measured values differ by over 20%. None had interstitials or exchanged atoms, and none was of NiAl, TiN, Ru, Mo, Rh or Ir.", "doubts": ["Some of these results are doubtful; see the notes after them."], "results": {"r²SCAN": {"the residual resistivity, in µΩ·cm": 24.4, "the same from each cell alone, µΩ·cm": [31.6, 19.0, 22.5], "the same from η of 0.2 to 0.6 eV, µΩ·cm": 27.5, "the same for the perfect crystal, which should give zero, µΩ·cm": 1.1, "states at the Fermi level, per eV and atom": 0.39, "the perfect crystal's states there": 0.37}, "PBEsol": {"the residual resistivity, in µΩ·cm": 22.8, "the same from each cell alone, µΩ·cm": [29.4, 18.7, 20.2], "the same from η of 0.2 to 0.6 eV, µΩ·cm": 26.3, "the same for the perfect crystal, which should give zero, µΩ·cm": 1.0, "states at the Fermi level, per eV and atom": 0.41, "the perfect crystal's states there": 0.37}, "LDA": {"the residual resistivity, in µΩ·cm": 22.6, "the same from each cell alone, µΩ·cm": [29.1, 18.7, 20.0], "the same from η of 0.2 to 0.6 eV, µΩ·cm": 26.2, "the same for the perfect crystal, which should give zero, µΩ·cm": 1.0, "states at the Fermi level, per eV and atom": 0.41, "the perfect crystal's states there": 0.38}}, "the methods' range, as % of their mean": 8, "the resistivity over the number of defects for each 100 of all the sites, µΩ·cm": {"r²SCAN": 8.1, "PBEsol": 7.5, "LDA": 7.5}, "each element's rough share of the states at the Fermi level within the atoms' spheres, in r²SCAN, %": {"Ta": 95, "N": 4, "S": 0}, "the relaxed cells, in PBEsol": {"density, g/cm³": 15.5, "the perfect crystal's density, g/cm³": 15.8, "swelling over the perfect crystal with as many sites, % by volume (unsure by 0.5 points or more)": 2.2, "the largest principal strain of any cell against the perfect crystal, at equal volumes, % (unsure by up to 2 points)": 0.6, "rms move of the atoms from their sites, Å": 0.09, "shortest and typical distance from an atom of the first element to the nearest of the second, Å": {"S–S": [2.8, 4.66], "S–N": [3.05, 3.11], "S–Ta": [2.31, 2.34], "N–N": [3.02, 3.07], "N–Ta": [2.11, 2.16], "Ta–Ta": [2.65, 2.95]}}, "the first cell": {"vectors, Å": [[6.183, -5.354, 9.751], [9.291, 10.724, -0.001], [-7.729, 8.031, 9.754]], "atoms, Å": [["N", -1.47, 2.67, 19.41], ["N", -1.53, 2.72, 9.86], ["N", -1.52, 2.68, 14.63], ["N", -3.09, 5.4, 9.81], ["N", -3.05, 5.37, 14.64], ["N", -4.58, 8.06, 9.74], ["N", 4.7, -2.63, 9.67], ["N", 3.13, 0.01, 4.9], ["N", 3.13, 0.02, 9.74], ["N", 3.11, 0.04, 14.65], ["N", 1.59, 2.7, 4.89], ["N", 1.56, 2.68, 9.8], ["N", 1.56, 2.7, 14.64], ["N", 0.01, 5.38, 4.9], ["N", 0.0, 5.38, 9.8], ["N", 0.03, 5.37, 14.63], ["N", -1.54, 8.05, 9.77], ["N", -1.53, 8.05, 14.64], ["N", -3.06, 10.72, 9.74], ["N", 7.82, -2.64, 9.7], ["N", 6.23, 0.03, 9.73], ["N", 4.66, 2.69, 4.88], ["N", 4.64, 2.68, 9.75], ["N", 4.65, 2.7, 14.64], ["N", 3.09, 5.35, 4.88], ["N", 3.07, 5.35, 9.77], ["N", 3.1, 5.36, 14.62], ["N", 1.5, 8.01, 4.89], ["N", 1.53, 8.03, 9.77], ["N", 1.56, 8.04, 14.63], ["N", -0.01, 10.69, 9.75], ["N", -1.53, 13.35, 9.72], ["N", 9.3, 0.01, 9.73], ["N", 7.74, 2.69, 4.88], ["N", 7.73, 2.69, 9.73], ["N", 6.18, 5.35, 4.86], ["N", 6.17, 5.37, 9.75], ["N", 6.17, 5.35, 14.62], ["N", 4.57, 8.0, 4.87], ["N", 4.57, 8.01, 9.8], ["N", 4.64, 8.02, 14.61], ["N", 3.03, 10.68, 4.87], ["N", 3.04, 10.68, 9.8], ["N", 3.09, 10.71, 14.62], ["N", 1.57, 13.35, 9.74], ["N", 0.03, 16.0, 9.67], ["N", 10.81, 2.64, 9.69], ["N", 9.27, 5.35, 4.85], ["N", 9.22, 5.38, 9.7], ["N", 7.69, 8.05, 9.81], ["N", 7.73, 8.03, 14.62], ["N", 6.15, 10.72, 9.88], ["N", 6.2, 10.71, 14.62], ["N", 4.63, 13.41, 9.84], ["N", 4.67, 13.39, 14.62], ["N", 3.14, 16.06, 9.72], ["N", 10.87, 8.04, 4.87], ["N", 10.83, 8.07, 9.72], ["N", 9.3, 10.75, 9.83], ["N", 9.3, 10.73, 14.64], ["S", -1.67, 2.56, 4.92], ["S", 7.75, 8.2, 4.81], ["S", 6.32, 10.81, 4.81], ["S", 4.79, 13.34, 4.85], ["S", 12.37, 5.35, 9.64], ["S", 9.11, 10.67, 4.92], ["Ta", 0.07, 1.8, 1.1], ["Ta", 1.68, 0.96, 3.6], ["Ta", -1.54, 4.59, 6.21], ["Ta", 0.0, 3.59, 8.59], ["Ta", -1.54, 4.49, 11.05], ["Ta", 0.01, 3.59, 13.41], ["Ta", -1.51, 4.47, 15.85], ["Ta", 0.08, 3.59, 18.23], ["Ta", -3.08, 7.16, 11.02], ["Ta", -1.52, 6.27, 13.41], ["Ta", 4.68, -0.89, 6.12], ["Ta", 6.25, -1.73, 8.48], ["Ta", -4.6, 9.83, 10.98], ["Ta", 4.67, 0.91, 3.65], ["Ta", 4.69, -0.87, 10.93], ["Ta", 0.13, 3.65, 3.6], ["Ta", 3.14, 1.79, 6.13], ["Ta", 4.66, 0.92, 8.5], ["Ta", 3.12, 1.78, 11.01], ["Ta", 4.67, 0.94, 13.4], ["Ta", 3.1, 1.83, 15.88], ["Ta", -1.54, 6.26, 8.55], ["Ta", 1.56, 4.49, 6.14], ["Ta", 3.08, 3.58, 8.54], ["Ta", 1.55, 4.46, 11.02], ["Ta", 3.1, 3.59, 13.39], ["Ta", 1.57, 4.48, 15.86], ["Ta", -3.05, 8.94, 8.5], ["Ta", -0.01, 7.15, 6.15], ["Ta", 1.53, 6.25, 8.54], ["Ta", 0.0, 7.14, 11.02], ["Ta", 1.55, 6.26, 13.4], ["Ta", 0.02, 7.15, 15.86], ["Ta", 1.6, 6.27, 18.23], ["Ta", -1.54, 9.82, 11.01], ["Ta", 0.01, 8.94, 13.4], ["Ta", 6.21, 1.79, 6.12], ["Ta", 7.76, 0.92, 8.49], ["Ta", 4.66, 4.46, 1.23], ["Ta", 6.19, 3.57, 3.63], ["Ta", 7.77, -0.88, 10.96], ["Ta", 3.13, 3.59, 3.63], ["Ta", 6.2, 1.79, 10.98], ["Ta", 1.55, 6.25, 3.62], ["Ta", 4.64, 4.46, 6.13], ["Ta", 6.17, 3.59, 8.51], ["Ta", 4.63, 4.45, 10.98], ["Ta", 6.16, 3.58, 13.37], ["Ta", 4.63, 4.46, 15.87], ["Ta", 0.0, 8.93, 8.52], ["Ta", 3.05, 7.12, 6.13], ["Ta", 4.6, 6.26, 8.53], ["Ta", 3.06, 7.12, 11.01], ["Ta", 4.63, 6.26, 13.38], ["Ta", 3.1, 7.14, 15.85], ["Ta", -1.52, 11.59, 8.49], ["Ta", 1.49, 9.79, 6.12], ["Ta", 3.07, 8.92, 8.54], ["Ta", 1.52, 9.8, 11.02], ["Ta", 3.09, 8.93, 13.39], ["Ta", 1.56, 9.82, 15.86], ["Ta", 3.1, 8.9, 18.23], ["Ta", 0.0, 12.48, 10.97], ["Ta", 1.56, 11.59, 13.39], ["Ta", 6.2, 7.12, 1.16], ["Ta", 7.73, 6.14, 3.56], ["Ta", 9.28, 1.77, 10.96], ["Ta", 4.62, 6.21, 3.61], ["Ta", 7.73, 4.47, 6.1], ["Ta", 9.25, 3.58, 8.47], ["Ta", 7.7, 4.47, 10.97], ["Ta", 3.0, 8.88, 3.63], ["Ta", 6.06, 7.07, 6.16], ["Ta", 7.68, 6.3, 8.5], ["Ta", 6.15, 7.13, 11.01], ["Ta", 7.68, 6.25, 13.38], ["Ta", 6.17, 7.13, 15.85], ["Ta", 1.55, 11.58, 8.52], ["Ta", 4.49, 9.74, 6.16], ["Ta", 6.13, 8.95, 8.65], ["Ta", 4.6, 9.8, 11.05], ["Ta", 6.18, 8.93, 13.39], ["Ta", 4.65, 9.81, 15.83], ["Ta", 0.04, 14.23, 8.48], ["Ta", 2.97, 12.43, 6.17], ["Ta", 4.62, 11.6, 8.66], ["Ta", 3.08, 12.49, 11.03], ["Ta", 4.65, 11.6, 13.41], ["Ta", 3.11, 12.49, 15.82], ["Ta", 4.65, 11.43, 18.14], ["Ta", 1.58, 15.14, 10.92], ["Ta", 3.12, 14.26, 13.4], ["Ta", 7.89, 9.75, 1.13], ["Ta", 9.53, 8.87, 3.38], ["Ta", 10.69, 4.4, 10.96], ["Ta", 5.96, 8.82, 3.44], ["Ta", 9.36, 7.1, 6.14], ["Ta", 10.69, 6.34, 8.4], ["Ta", 9.27, 7.16, 10.94], ["Ta", 10.62, 6.12, 13.2], ["Ta", 7.58, 9.76, 6.58], ["Ta", 9.27, 8.98, 8.61], ["Ta", 7.72, 9.83, 11.04], ["Ta", 9.2, 8.99, 13.35], ["Ta", 7.75, 9.82, 15.85], ["Ta", 3.14, 14.26, 8.51], ["Ta", 6.08, 12.45, 6.61], ["Ta", 7.72, 11.63, 8.72], ["Ta", 6.19, 12.52, 11.05], ["Ta", 7.75, 11.62, 13.41], ["Ta", 6.21, 12.5, 15.83], ["Ta", 7.79, 11.59, 18.23], ["Ta", 4.66, 15.3, 6.2], ["Ta", -3.08, 3.59, 8.66], ["Ta", 4.64, 15.21, 11.03], ["Ta", 6.22, 14.3, 13.41], ["Ta", 12.42, 7.14, 6.07], ["Ta", 14.07, 6.34, 8.39], ["Ta", -6.14, 7.16, 10.92], ["Ta", -4.57, 6.26, 13.41], ["Ta", 12.41, 7.29, 10.91], ["Ta", 7.91, 11.7, 3.16], ["Ta", 1.66, -0.95, 6.18], ["Ta", 3.11, -1.75, 8.5], ["Ta", 10.84, 9.86, 10.97], ["Ta", 3.17, -1.55, 13.16], ["Ta", 0.17, 1.88, 6.3], ["Ta", 1.55, 0.91, 8.56], ["Ta", 0.02, 1.8, 11.05], ["Ta", 1.54, 0.93, 13.42], ["Ta", 0.01, 1.8, 15.87], ["Ta", -4.6, 6.25, 8.52]]}, "notes_on_the_results": {"doubts": ["In r²SCAN the cells differ so much that the value is over 15% unsure."]}, "run_times": ["relaxations with the learned potential PET-MAD, and not DFT, 4 runs (198 atoms): 35 to 55 s each on 4 vCPUs (AMD EPYC, Intel Xeon).", "PBEsol relaxation, in VASP, 4 runs (198 atoms): 1,515 to 5,117 s each on 32 vCPUs (AMD EPYC).", "r²SCAN single point with optical matrix elements, in VASP, 6 runs (198 atoms): 1,182 to 5,160 s each on 32 vCPUs (AMD EPYC, Intel Xeon).", "PBEsol single point with optical matrix elements, in VASP, 6 runs (198 atoms): 949 to 1,359 s each on 32 vCPUs (AMD EPYC, Intel Xeon).", "LDA single point with optical matrix elements, in VASP, 6 runs (198 atoms): 1,019 to 3,060 s each on 32 vCPUs (AMD EPYC)."]}